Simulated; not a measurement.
{"series": "Ti(C2H5)Cl3*, on the clean faces of conductors", "what_changes": "the face", "about": "These values are gathered from the members' own records, and the series may have further members that aren't given here. A pair of members is compared in the methods that have both. The methods disagree on it if two put it in opposite orders, each by more than any stated margin, and it's otherwise too close to tell if one is within that margin. Signs are counted likewise. A percentage is null where the mean size is within the margin. Agreement between methods doesn't show that they're right.", "quantities": [{"quantity": "the energy of Ti(solid) + 2 CH4(g) + 3 HCl(g) → Ti(C2H5)Cl3* + 3 H2(g), in eV", "methods_and_checks": ["Plane-wave PAW DFT. rev-vdW-DF2 made the structures and vibrations, from starts that learned potentials proposed, and r²SCAN+rVV10, optB88-vdW and RPBE are single points on those structures. optB88-vdW is close kin to rev-vdW-DF2, so their agreement shows little, and RPBE has no dispersion, so it binds large fragments too weakly. A star marks what is adsorbed. Each fragment is alone in its cell on a clean face, where a film that grows is crowded and rough. Energies are electronic, with no zero-point energy unless they say so. Against 9 binding energies of H, O and small molecules on Ru, Rh and Ir, derived from measurements, the mean absolute error was 0.33 eV (29% of the mean size) in rev-vdW-DF2, 0.49 (43%) in r²SCAN+rVV10, 0.33 (29%) in optB88-vdW and 0.29 (25%) in RPBE. In rev-vdW-DF2, all of them were too strong. RPBE's error is mostly that of NH₃ and two alkanes, which it binds too weakly or not at all. In rev-vdW-DF2, 7 differences between them of over 0.2 eV (0.61 on average) were 25% off, and 100% had the right sign. So rev-vdW-DF2 missed our pass mark (0.2 eV and 25%, with differences under 50% off and 85% right in sign). Trends between faces are barely tested. No measured case had a halogen, a precursor or a large ligand, or was on Mo or a compound. In all 26 whole reactions that were checked against tabulated enthalpies (of metal halides, carbonyls and RuO₄), all four methods put the way from the gaseous precursor to the film too far uphill, by a mean 1.6 to 1.9 eV a molecule (47% to 57% of the mean size). Their spread doesn't show this error, and how it's shared among the steps is unknown."], "members": [{"member": "Al₃Ti(110)", "rev-vdW-DF2": -4.48, "r²SCAN+rVV10": -4.68, "optB88-vdW": -4.74, "RPBE": -2.72}, {"member": "γ-TiAl(110)", "rev-vdW-DF2": -4.58, "r²SCAN+rVV10": -4.84, "optB88-vdW": -4.86, "RPBE": -2.93}], "agreement": {"margin": 0.05, "all methods but RPBE": {"on_each_member's_sign": {"agree": 2, "disagree": 0}, "on_each_pair's_order": {"agree": 1, "disagree": 0}}, "all methods": {"on_each_member's_sign": {"agree": 2, "disagree": 0}, "on_each_pair's_order": {"agree": 1, "disagree": 0}}, "r²SCAN+rVV10 against rev-vdW-DF2": {"on_each_member's_sign": {"agree": 2, "disagree": 0}, "on_each_pair's_order": {"agree": 1, "disagree": 0}, "mean_difference": -0.23, "mean_absolute_difference_as_percent_of_the_mean_size": 5.1, "mean_absolute_difference_in_changes_between_members_as_percent_of_their_mean_size": 60.0}, "optB88-vdW against rev-vdW-DF2": {"on_each_member's_sign": {"agree": 2, "disagree": 0}, "on_each_pair's_order": {"agree": 1, "disagree": 0}, "mean_difference": -0.27, "mean_absolute_difference_as_percent_of_the_mean_size": 6.0, "mean_absolute_difference_in_changes_between_members_as_percent_of_their_mean_size": 20.0}, "RPBE against rev-vdW-DF2": {"on_each_member's_sign": {"agree": 2, "disagree": 0}, "on_each_pair's_order": {"agree": 1, "disagree": 0}, "mean_difference": 1.71, "mean_absolute_difference_as_percent_of_the_mean_size": 37.6, "mean_absolute_difference_in_changes_between_members_as_percent_of_their_mean_size": 110.0}}}]}